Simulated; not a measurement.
{"formula": "Cd2Sn2SbP3", "space_group": "C2", "property": "large polarons", "method": {"name": "r²SCAN+rVV10, by Fröhlich's model and Feynman's solution of it, from the band masses, the Born charges and the vibrations at Γ, with the response to a field in r²SCAN", "program": "dft", "known_error": "In our tests on six simple semiconductors and halides, the electrons' coupling lay within 20% of the value that follows from measurements in five (listed by Devreese, arXiv:cond-mat/0004497) and was half of it in CuCl (whose measured phonon we took from memory), and holes, edges of d or f bands and compounds of Pb, Bi or Po weren't tested."}, "notes": ["Spin–orbit coupling is left out. Where an edge is made of the levels of Sn or Sb, other than s levels, it can change that carrier's mass severalfold, and the other values change with the mass.", "Masses are in electron masses, at the polar phonons' energy from each band edge, and α is the Fröhlich coupling. The model leaves out short-range forces, which can trap a carrier whatever its α.", "The remaining notes are on the crystal's structure and ground state.", "The ground state's two gaps alone don't show whether spin–orbit coupling has inverted the bands."], "caution": "Some of these results are doubtful; see the notes after them.", "values": {"electron_frohlich_coupling": 0.064, "electron_polaron_binding_meV": 2.2, "electron_polaron_mass_m_e": 0.055, "hole_frohlich_coupling": 0.147, "hole_polaron_binding_meV": 5.0, "hole_polaron_mass_m_e": 0.28, "mean_longitudinal_polar_phonon_meV": 34}, "structure": {"cell": {"a": 13.273, "b": 6.029, "c": 6.097, "beta": 116.65}, "sites": [["Cd", "4c", 0.1358, 0, 0.8632], ["Sn", "4c", 0.1286, 0.5332, 0.3909], ["Sb", "2a", 0, 0.2603, 0], ["P", "2b", 0, 0.7672, 0.5], ["P", "4c", 0.2505, 0.2739, 0.7393]], "relaxed_in": "r²SCAN+rVV10", "starting_structure": "a calculated one from the Open Quantum Materials Database"}, "ground_state": {"method": "r²SCAN+rVV10", "program": "dft", "energy_above_hull_meV_per_atom": 25, "magnetic_order": "none"}, "notes_on_the_results": {"notes": ["ε∞ is 12.47 and ε₀ is 15.1, and 1/ε∞ − 1/ε₀, as a mean over directions, is 0.0141. The longitudinal polar modes that screen most lie between 21 and 42 meV.", "Electrons, at Γ: the conductivity mass is 0.054, and α uses ⟨√m⟩² = 0.051. Summed over the polar modes, α is 0.06, and with a mean phonon of 34 meV the length √(ħ/2mω) is 46.8 Å. The polaron is bound by 2.2 meV, and its mass is 0.055.", "Holes, at Γ: the conductivity mass is 0.27, and α uses ⟨√m⟩² = 0.26. Summed over the polar modes, α is 0.15, and with a mean phonon of 34 meV the length √(ħ/2mω) is 20.7 Å. The polaron is bound by 5.0 meV, and its mass is 0.28. With the band's anisotropy, the coupling adds to the polaron's mass, to first order, as α = 0.18 would in a round band. By direction and band, the masses run from about 0.049 to 0.50 or more, so one mass stands for them only roughly.", "Each band within 0.12 eV of an edge is calculated out to 0.4 Å⁻¹ from it, and interpolated smoothly between the calculated directions. The conductivity mass is from the carriers' mean squared speed in those bands, by Boltzmann's weights. Their kT is set to two fifths of the phonons' energy, so that a parabolic band's current would be carried at that energy.", "For the coupling and the range of masses, a band is taken as a parabola in each direction, which understates α and the polaron's mass where it flattens further out. Where it doesn't reach the phonons' energy, the parabola is fitted where it comes nearest to that, and is rough. In the coupling, a split-off band counts by its Boltzmann factor at 300 K, or is left out if it's over 0.04 eV away and flat in some direction. A polaron's mass is the conductivity mass times the factor that Feynman's whole solution gives for the ellipsoid that best fits its band.", "With so narrow a calculated gap, ε∞ and a light band's mass can be far off, and the polarons' values with them.", "Spin–orbit coupling may invert the bands, and these values, which leave it out, could then be far off.", "The remaining notes are on the crystal's structure and ground state.", "In r²SCAN+rVV10, a gap as narrow as this crystal's is often half the real one, or less."]}, "run_times": {"this_property": ["r²SCAN+rVV10 finite-difference Γ-point phonons with their ground state (8 atoms, 200 k-points): 3.0 min on 16 vCPUs (AMD EPYC).", "r²SCAN DFPT permittivity and Born charges with their ground state (8 atoms, 200 k-points, further k-points of its own for the field's response): 3.2 min on 16 vCPUs (AMD EPYC).", "r²SCAN+rVV10 single point with band energies (8 atoms, 120 k-points, bands at 105 k-points): 7 s on 16 vCPUs (AMD EPYC).", "r²SCAN+rVV10 single point with band energies (8 atoms, 120 k-points, bands at 169 k-points): 70 s on 4 vCPUs (Intel Xeon).", "Together these used 1.8 vCPU-hours."]}}